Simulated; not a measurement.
{"formula": "CsCd2Cl5", "space_group": "Cmcm", "property": "orbital make-up of the electronic states", "method": {"name": "r²SCAN+rVV10, with Löwdin's projections of the states", "program": "our DFT code", "known_error": "In our tests on 61 crystals, our DFT code and VASP agreed within 0.05 eV on a centre and 1 point on a share nine times in ten, but another choice of orbitals often changes a share by 10 to 60% of itself, and typically moves a centre by 0.1 eV, or by 0.3 for an early metal's d and 0.7 for a metal's p."}, "notes": ["Our DFT code projects the states on free atoms' orbitals, made orthogonal by Löwdin's method, and our own script averages over energy, so counts and shares are approximate.", "A shell's centre is the mean energy of the middle 80% of its filled states, over all its element's atoms, and its marks are the means around their 10% and 90% points. Its count includes its share of the bonds, so a formally empty shell has one too.", "In our tests against measurement (in arXiv:1505.05245 and arXiv:2007.11150), r²SCAN put the d states of Zn and Cd 1.6 to 3.2 eV too high.", "Energies are from the valence-band top, and states are counted down to −17 eV. A shell may have gaps between its marks, so its centre is a mean and needn't be a level. Weight in a distant band can pull a mark far out, and the centre too.", "The shares of the highest filled and the lowest empty state are means over any states that are degenerate with them. Those within 0.3 eV can differ, since a flatter band nearby can outweigh that state.", "The empty d shell of Cs isn't projected on, so the other atoms' shares take in part of that weight.", "These states are calculated without spin–orbit coupling, which would split Cs 5p.", "The remaining notes are on the crystal's structure and ground state.", "The gap of a halide in r²SCAN+rVV10 is typically 25 to 35% too narrow, by our tests."], "caution": "Some of these results are doubtful; see the notes after them.", "values": {"filled_shells": {"Cs 5p": {"electrons_per_atom": 6.0, "centre_eV": -5.82, "lower_mark_eV": -5.9, "upper_mark_eV": -5.1}, "Cd 4d": {"electrons_per_atom": 10.0, "centre_eV": -6.78, "lower_mark_eV": -7.0, "upper_mark_eV": -6.3}, "Cl 3p": {"electrons_per_atom": 5.7, "centre_eV": -1.45, "lower_mark_eV": -3.4, "upper_mark_eV": -0.5}}, "shares_within_0.3_eV_of_the_valence_band_top_percent": {"Cl 3p": 94, "Cd 4d": 5, "the rest": 1}, "shares_within_0.3_eV_of_the_conduction_band_bottom_percent": {"Cl 3p": 16, "the rest": 83}, "shares_of_the_highest_filled_state_percent": {"Cl 3p": 95, "Cd 4d": 4, "the rest": 1}, "shares_of_the_lowest_empty_state_percent": {"Cl 3p": 13, "the rest": 86}}, "structure": {"cell": {"a": 5.554, "b": 11.962, "c": 13.255}, "sites": [["Cs", "4c", 0, -0.0012, 0.25], ["Cd", "8f", 0, 0.3522, 0.0584], ["Cl", "4c", 0, 0.2886, 0.25], ["Cl", "8f", 0, 0.1593, 0.5284], ["Cl", "8f", 0, 0.4447, 0.6187]], "relaxed_in": "r²SCAN+rVV10", "starting_structure": "a calculated one from the Alexandria database"}, "ground_state": {"method": "r²SCAN+rVV10", "program": "our DFT code", "energy_above_hull_meV_per_atom": 44, "magnetic_order": "none"}, "notes_on_the_results": {"notes": ["The highest energy at which Cs 5p holds most of the states is −5.69 eV, and the next band begins 1.60 eV above that.", "The rest of the states lies in shells that aren't named, such as most elements' outer s, or in no orbital, as between the atoms. At the conduction-band bottom it is so large that the named shells are a poor description. Most metals' empty p shells aren't projected on, so their neighbours' counts and shares take in part of that weight."]}, "run_times": {"this_property": ["Our DFT code, r²SCAN+rVV10 single point with density of states (16 atoms, 75 k-points, 605-point k-mesh for the density of states): 70 s on 16 vCPUs (Intel Xeon)."]}}